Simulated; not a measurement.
{"formula": "Cs3CdBr5", "space_group": "I4/mcm", "property": "orbital make-up of the electronic states", "method": {"name": "r²SCAN+rVV10, with Löwdin's projections of the states", "program": "our DFT code", "known_error": "In our tests on 61 crystals, our DFT code and VASP agreed within 0.05 eV on a centre and 1 point on a share nine times in ten, but another choice of orbitals often changes a share by 10 to 60% of itself, and typically moves a centre by 0.1 eV, or by 0.3 for an early metal's d and 0.7 for a metal's p."}, "notes": ["Our DFT code projects the states on free atoms' orbitals, made orthogonal by Löwdin's method, and our own script averages over energy, so counts and shares are approximate.", "A shell's centre is the mean energy of the middle 80% of its filled states, over all its element's atoms, and its marks are the means around their 10% and 90% points. Its count includes its share of the bonds, so a formally empty shell has one too.", "In our tests against measurement (in arXiv:1505.05245 and arXiv:2007.11150), r²SCAN put the d states of Zn and Cd 1.6 to 3.2 eV too high.", "Energies are from the valence-band top, and states are counted down to −17 eV. A shell may have gaps between its marks, so its centre is a mean and needn't be a level. Weight in a distant band can pull a mark far out, and the centre too.", "The shares of the highest filled and the lowest empty state are means over any states that are degenerate with them. Those within 0.3 eV can differ, since a flatter band nearby can outweigh that state.", "The empty d shell of Cs isn't projected on, so the other atoms' shares take in part of that weight.", "These states are calculated without spin–orbit coupling, which would split Br 4p and Cs 5p.", "The remaining notes are on the crystal's structure and ground state.", "The gap of a halide in r²SCAN+rVV10 is typically 25 to 35% too narrow, by our tests."], "caution": "Some of these results are doubtful; see the notes after them.", "structure": {"cell": {"a": 9.419, "c": 15.826}, "sites": [["Cs", "4a", 0, 0, 0.25], ["Cs", "8h", 0.1526, 0.6526, 0], ["Cd", "4b", 0, 0.5, 0.25], ["Br", "4c", 0, 0, 0], ["Br", "16l", 0.155, 0.655, 0.3489]], "relaxed_in": "r²SCAN+rVV10", "starting_structure": "a measured one from the Crystallography Open Database"}, "values": {"filled_shells": {"Cs 5p": {"electrons_per_atom": 6.0, "centre_eV": -6.79, "lower_mark_eV": -7.0, "upper_mark_eV": -6.6}, "Cd 4d": {"electrons_per_atom": 10.0, "centre_eV": -7.46, "lower_mark_eV": -7.5, "upper_mark_eV": -7.1}, "Br 4p": {"electrons_per_atom": 5.7, "centre_eV": -1.22, "lower_mark_eV": -2.6, "upper_mark_eV": -0.1}}, "shares_within_0.3_eV_of_the_valence_band_top_percent": {"Br 4p": 97, "the rest": 3}, "shares_within_0.3_eV_of_the_conduction_band_bottom_percent": {"Br 4p": 19, "the rest": 81}, "shares_of_the_highest_filled_state_percent": {"Br 4p": 97, "the rest": 3}, "shares_of_the_lowest_empty_state_percent": {"Br 4p": 15, "the rest": 85}}, "ground_state": {"method": "r²SCAN+rVV10", "program": "our DFT code", "energy_above_hull_meV_per_atom": 12, "magnetic_order": "none"}, "notes_on_the_results": {"notes": ["The highest energy at which Cs 5p holds most of the states is −6.55 eV, and the next band begins 2.75 eV above that.", "The rest of the states lies in shells that aren't named, such as most elements' outer s, or in no orbital, as between the atoms. At the conduction-band bottom it is so large that the named shells are a poor description. Most metals' empty p shells aren't projected on, so their neighbours' counts and shares take in part of that weight."]}, "run_times": {"this_property": ["Our DFT code, r²SCAN+rVV10 single point with density of states (18 atoms, 4×4×4 k-mesh, 7×7×7 k-mesh for the density of states): 36 s on 16 vCPUs (AMD EPYC)."]}}